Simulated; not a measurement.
{"formula": "Zr2Zn7", "space_group": "R-3m", "property": "magnetic ground state among collinear orders", "method": {"name": "r²SCAN", "program": "dft", "known_error": "On metals with no moment on V to Ni or in an f shell in our tests, it told rightly whether a magnet has a net moment or is an antiferromagnet in 4 of 7, gave moments to 7 of 18 that have no magnetic order, and made weak magnets' moments several times too large. Its competing phases and elements may have used any of our builds. Put on one zero, their energies agreed within 0.13 meV per atom in nine of ten, but about one magnetic run in fifty ended in another state."}, "notes": ["The moments are spins alone, and a site's is that within a sphere whose radius is about 0.4 of its atom's shortest bond.", "A label such as Zr1 counts that element's sites, in the structure's order.", "r²SCAN can give a metal moments that are too large, or that the real one lacks, and can choose the wrong order."], "caution": "Some of these results are doubtful; see the notes after them.", "values": {"magnetic_order": "antiferromagnetic", "kind_of_order_is_decided_in_this_method": false, "net_moment_μB_per_formula_unit": 0.0, "site_moments_μB": {"Zr1": [0.45, -0.45], "Zr2": [0.08, -0.08]}, "list_of_orders": [{"order": "the ground state's order (spins opposed in none of the Zr1–Zr1 pairs at 3.22 Å and all at 11.03 Å)", "energy_meV_per_magnetic_atom": -4.3}, {"order": "parallel spins", "energy_meV_per_magnetic_atom": 0}, {"order": "spins opposed in 1/3 of the Zr1–Zr1 pairs at 3.22 Å and all at 11.03 Å", "energy_meV_per_magnetic_atom": 3.7}, {"order": "spins opposed in 1/3 of the Zr1–Zr1 pairs at 3.22 Å and none at 11.03 Å", "energy_meV_per_magnetic_atom": 5.8}]}, "structure": {"cell": {"a": 5.171, "c": 36.687}, "sites": [["Zr", "6c", 0, 0, 0.3498], ["Zr", "6c", 0, 0, 0.4479], ["Zn", "3a", 0, 0, 0], ["Zn", "6c", 0, 0, 0.1106], ["Zn", "6c", 0, 0, 0.2216], ["Zn", "9d", 0.5, 0, 0.5], ["Zn", "18h", 0.1637, 0.8363, 0.7222]], "relaxed_in": "r²SCAN", "starting_structure": "a calculated one from the Alexandria database"}, "ground_state": {"method": "r²SCAN", "program": "dft", "energy_above_hull_meV_per_atom": 35}, "notes_on_the_results": {"notes": ["By their coarse meshes of k-points, the list's energies can be several meV off.", "The magnetic order is undecided, since the lowest states are too close to rank with confidence. One of them has a net moment of 0.8 μB per formula unit, and the values are for another. Spins are parallel out to 10.83 Å, and opposed in all of the Zr1–Zr1 pairs at 11.02 Å and in none at 12.00 Å. The spins form (001) layers 1.2 to 11.0 Å apart, two up and two down.", "This is the lowest state found from ten collinear starts. The list's distances and energies, per magnetic atom, are from rougher runs with fewer k-points, on the structure relaxed from parallel spins. With the two compared states relaxed and with the full k-points, this state lies 1.1 meV per magnetic atom below parallel spins. The list leaves out further states, from +17.3 up. The atoms that count as magnetic here are half of the Zr."]}}